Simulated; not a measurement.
{"series": "H on Sb's site in AlSb, at each charge, as a scatterer of heat", "what_changes": "the charge", "about": "These values are gathered from the members' own records, and the series may have further members that aren't given here. A pair of members is compared in the methods that have both. The methods disagree on it if two put it in opposite orders, each by more than any stated margin, and it's otherwise too close to tell if one is within that margin. Signs are counted likewise. A percentage is null where the mean size is within the margin. Agreement between methods doesn't show that they're right.", "quantities": [{"quantity": "the thermal resistivity that 1e20 defects per cm³ add at 300 K, in m K/kW", "methods_and_checks": ["Each value is from VASP's force constants in that method, our T-matrix for one defect, and phono3py's Boltzmann equation, with our own sum over the three lowest branches. HSE06 and PBEsol take part of their force constants from r²SCAN, so the three aren't independent. Scattering by free carriers is left out, and for dopants that give them the measured added resistivity is typically four times r²SCAN's. For other impurities r²SCAN's is typically off by a factor of 1.6, either way. Both missed our pass mark of 1.5. Defects nearly always lower the conductivity, so the tally of signs says little here."]}, {"quantity": "the fall in the conductivity, as a mean over directions, at 300 K with 1e20 defects per cm³, in per cent", "methods_and_checks": ["Each value is from VASP's force constants in that method, our T-matrix for one defect, and phono3py's Boltzmann equation, with our own sum over the three lowest branches. HSE06 and PBEsol take part of their force constants from r²SCAN, so the three aren't independent. Scattering by free carriers is left out, and for dopants that give them the measured added resistivity is typically four times r²SCAN's. For other impurities r²SCAN's is typically off by a factor of 1.6, either way. Both missed our pass mark of 1.5. Defects nearly always lower the conductivity, so the tally of signs says little here."]}, {"quantity": "the guest's mean stiffness against being moved alone, as a change in per cent from that of the atom that it replaces", "methods_and_checks": ["Each value is from VASP's force constants in that method, our T-matrix for one defect, and phono3py's Boltzmann equation, with our own sum over the three lowest branches. HSE06 and PBEsol take part of their force constants from r²SCAN, so the three aren't independent. Scattering by free carriers is left out, and for dopants that give them the measured added resistivity is typically four times r²SCAN's. For other impurities r²SCAN's is typically off by a factor of 1.6, either way. Both missed our pass mark of 1.5."]}]}